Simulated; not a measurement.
{"formula": "C4H12N2O8P2Zn2", "space_group": "P-1", "property": "spin–orbit splittings at the band edges", "method": {"name": "r²SCAN with spin–orbit coupling", "program": "dft", "known_error": "In our tests on 11 semiconductors with no atom heavier than tellurium, r²SCAN's split-off energies were typically 5% under the measured ones (in Carrier and Wei, arXiv:cond-mat/0403409), while its gaps are usually too narrow, and its spin splittings have had only one test against measurement (Sakano et al., arXiv:1205.3005)."}, "notes": ["The bands, and so the gap, were made self-consistent with spin–orbit coupling, with no atom moved.", "The crystal has an inversion, which with time reversal keeps every level twofold, so no band's spins are split.", "The remaining notes are on the crystal's structure and ground state.", "The gap in r²SCAN+rVV10 is typically 20 to 30% too narrow, by our tests."], "values": {"r²SCAN_gap_without_the_coupling_eV": 4.86, "r²SCAN_gap_with_the_coupling_eV": 4.86, "valence_top_at": "Γ", "conduction_bottom_at": "Γ", "valence_spin_splitting_meV": 0, "valence_spin_splitting_coefficient_α_eV_Å": 0, "conduction_spin_splitting_meV": 0, "conduction_spin_splitting_coefficient_α_eV_Å": 0}, "structure": {"cell": {"a": 5.033, "b": 10.618, "c": 10.592, "alpha": 67.48, "beta": 87.39, "gamma": 80.58}, "sites": [["N", "2i", 0.1575, 0.3768, 0.0886], ["N", "2i", 0.1438, 0.409, 0.6225], ["H", "2i", 0.0002, 0.3315, 0.1511], ["H", "2i", -0.0152, 0.3755, 0.6854], ["H", "2i", 0.0925, 0.2932, 0.9441], ["H", "2i", 0.1326, 0.2532, 0.5458], ["H", "2i", 0.1472, 0.5904, 0.6614], ["H", "2i", 0.2216, 0.4921, 0.204], ["H", "2i", 0.265, 0.4374, 0.8825], ["H", "2i", 0.3083, 0.3879, 0.4444], ["H", "2i", 0.2986, 0.5897, 0.5086], ["H", "2i", 0.3384, 0.314, 0.1252], ["H", "2i", 0.3264, 0.5584, 0.0341], ["H", "2i", 0.3308, 0.3636, 0.6774], ["Zn", "2i", 0.2142, 0.9873, 0.3595], ["Zn", "2i", 0.2883, 0.9966, 0.8586], ["C", "2i", 0.0996, 0.3944, 0.946], ["C", "2i", 0.1297, 0.3644, 0.5061], ["C", "2i", 0.1275, 0.5616, 0.5745], ["C", "2i", 0.1671, 0.5114, 0.0995], ["P", "2i", 0.2828, 0.8188, 0.1635], ["P", "2i", 0.3362, 0.8314, 0.6724], ["O", "2i", 0.0262, 0.1524, 0.8452], ["O", "2i", 0.165, 0.9533, 0.7064], ["O", "2i", 0.2341, 0.8414, 0.5343], ["O", "2i", 0.302, 0.6938, 0.7851], ["O", "2i", 0.3702, 0.6704, 0.2629], ["O", "2i", 0.4042, 0.8423, 0.0218], ["O", "2i", 0.3833, 0.9219, 0.2179], ["O", "2i", 0.3667, 0.1496, 0.3312]], "relaxed_in": "r²SCAN+rVV10", "starting_structure": "a measured one from the Crystallography Open Database"}, "ground_state": {"method": "r²SCAN+rVV10", "program": "dft", "energy_above_hull_meV_per_atom": 82, "magnetic_order": "none"}, "notes_on_the_results": {"notes": ["Without the coupling, neither edge is a threefold level that lies clear of the other bands, so no split-off energy is given."]}, "run_times": {"this_property": ["r²SCAN single point, 2 runs (60 atoms): 10 s (24 k-points) and 23 s (96 k-points) on 16 vCPUs (AMD EPYC).", "r²SCAN single point with band energies, 2 runs (60 atoms, 24 k-points): 12 s (bands at 7 k-points) and 29 s (bands at 80 k-points) on 16 vCPUs (AMD EPYC).", "r²SCAN+SOC single point with band energies (60 atoms, 24 k-points, with a search for the band edges over many further k-points): 32 s on 16 vCPUs (AMD EPYC).", "Together these used 28 vCPU-minutes."]}}